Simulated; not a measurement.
{"formula": "LaMg2Pd", "space_group": "Cmcm", "property": "phonon-limited electrical resistivity", "method": {"name": "Harmonic phonons and their coupling to the electrons by linear response in r²SCAN, without spin–orbit coupling, and then the Boltzmann equation, whose result our own script scales to the converged plasma energy", "program": "dft", "known_error": "In our tests it gave 0.35 to 1.6 times the measured resistivities of 37 compounds, and typically 0.85 times."}, "notes": ["The mesh of phonons stands for a supercell 13 Å wide. The electrons' smearing of 0.4 eV, with which the phonons were calculated, can hide a weak charge-density wave. For the sums over the Fermi surface, the phonons and their coupling were interpolated onto a much denser mesh.", "The resistivity that is given without an axis is the inverse of the conductivity's mean over directions, the mean free path is a mean too, and the plasma energy a root mean square.", "Spin fluctuations are left out, and if they are strong here they would add to the resistivity.", "In our tests on 20 superconductors, λ in r²SCAN was typically 1.5 times the value inferred from experiment."], "caution": "Some of these results are doubtful; see the notes after them.", "structure": {"cell": {"a": 4.356, "b": 10.486, "c": 8.333}, "sites": [["La", "4c", 0, 0.0593, 0.25], ["Mg", "8f", 0, 0.3454, 0.0547], ["Pd", "4c", 0, 0.7777, 0.25]], "relaxed_in": "r²SCAN", "starting_structure": "a calculated one from the Materials Project"}, "values": {"resistivity_300K_microohm_cm": 42, "resistivity_by_axis_300K_microohm_cm": {"a": 27, "b": 95, "c": 43}, "resistivity_rise_300K_percent_per_K": 0.35, "resistivity_77K_microohm_cm": 8.4, "resistivity_of_8nm_wire_along_best_of_three_axes_300K_microohm_cm": 39, "current_weighted_mean_free_path_300K_nm": 5.3, "drude_lifetime_300K_fs": 11, "electronic_thermal_conductivity_by_wiedemann_franz_300K_W_per_m_K": 17, "plasma_energy_eV": 3.2, "plasma_energy_by_axis_eV": {"a": 4.1, "b": 2.1, "c": 3.1}, "root_mean_square_fermi_speed_1e6_m_per_s": 0.4, "states_of_both_spins_at_fermi_level_per_eV_per_atom": 0.57, "electron_phonon_coupling_lambda": 0.4, "transport_electron_phonon_coupling": 0.42, "phonon_energy_below_which_half_of_the_transport_coupling_lies_meV": 9.7, "phonon_energy_below_which_half_of_the_resistivity_at_77K_lies_meV": 9.0}, "ground_state": {"method": "r²SCAN", "program": "dft", "energy_above_hull_meV_per_atom": 0, "magnetic_order": "none"}, "notes_on_the_results": {"notes": ["The density of states is averaged over much less than 0.1 eV, and a mean over that range differs from it.", "In μΩ cm, the resistivity is 1207 times the transport coupling, λ_tr, over the square of the plasma energy in eV, times 0.98 for how fully 300 K excites the phonons, and times 0.87 for the rest: the current favours the states that scatter least, and the bands change within kT of the Fermi level. The rise with temperature and the value at 77 K are by Ziman's formula, which at 77 K lay 10 to 80% above the full Boltzmann equation in our tests.", "The wire is a square one along a, the best of three directions at right angles, whose walls scatter every electron diffusely. Wires in other directions may differ: in our two tests on cubic metals, they gave up to 7% more in NiAl, and about twice as much in ReO₃.", "The mean free path isn't scaled to the converged plasma energy, and its convergence with the mesh for the Fermi surface wasn't checked. With an eighth of the points on the mesh for the Fermi surface, the resistivity comes out within 1%, and the wire's differs by 1%. The density of states on the mesh for the Fermi surface is 7% above the converged one, so λ is probably about as much too high. The figure that is given for the states at the Fermi level is the converged one, and not the mesh's. There were 2 runs, in which the phonons' mesh, the k-points and the Fermi surface's mesh stood for supercells of the following widths. At 13, 27 and 80 Å, the Fermi surface wasn't well resolved, and λ was 0.40. The run at 13, 27 and 107 Å gave this result. The phonons' own mesh wasn't refined. At q = (0, 0, 0.5), q = (0, 1, 0.5) and q = (0.5, 0.5, 0) in the reciprocal axes of the cell that is given, where a distortion would double the primitive cell, the phonons are merely interpolated, so an instability there could be missed."]}, "run_times": {"this_property": ["r²SCAN single point, 2 runs (8 atoms): 8 s (72 k-points) and 26 s (480 k-points) on 4 vCPUs (Intel Xeon).", "r²SCAN relaxation (8 atoms, 240 k-points, 4 steps): 8 s on 16 vCPUs (AMD EPYC).", "r²SCAN DFPT electron–phonon coupling with its ground state, Boltzmann resistivity and Eliashberg equations, 2 runs (8 atoms, 96 k-points, 12-point q-mesh): 38 min (2,592-point fine k- and q-mesh) and 42 min (6,144-point fine k- and q-mesh) on 60 vCPUs (Intel Xeon).", "Together these used 80 vCPU-hours."]}}